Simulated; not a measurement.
{"material": "amorphous SiO₂/largely crystalline HfO₂ with an oxide layer of 75% Al and 25% Ge", "family": "dipole layers between amorphous silica and largely crystalline hafnia", "design": {"dopant": "Ge", "codopant": "Al", "share": 75}, "added_cations_1e14_per_cm2": {"Al": 5.44, "Ge": 1.81}, "method": "Learned potentials made this structure. NEP89 quenched the two films, and PET-MAD relaxed them, and then, with every mass set to 25 u, melted the middle of the stack at 5000 K, held it at 3200 K for 4.5 ps, cooled it to 1400 K in 9 ps and then to 100 K, and relaxed it. r²SCAN at 500 eV (PAW, Γ point, dipole correction) then relaxed it for up to 12 steps, towards 0.12 eV/Å. Atoms tagged 0 stayed where the potentials put them, and those tagged 2 moved as one body. The undoped stacks' and crystalline oxides' values were calculated beforehand in the DFT code, with the same PAW files. A threshold shift is the vacuum step of a blank, which is the same stack with a layer of HfO₂, less this stack's.", "check_against_measurements": "This method missed its check: for six elements, differences between mean shifts were 0.32 V off, where 0.25 was allowed and predicting no change gives 0.44. That supports a large change's direction, and not its size. The other quantities are unchecked. Measured with Al alone, in other stacks: +40 mV for each 10¹⁴/cm² (Suarez-Segovia et al., IEEE Electron Device Letters), and +0.12 V for 0.56 nm of its oxide (Zheng et al., IEEE Transactions on Electron Devices, 2022). No measured shift was compared for Ge.", "limits": "There is no silicon channel, gate metal or fixed charge, and the layer was put at the interface by hand. The potentials have no explicit long-range electrostatics. PET-MAD's energies favour large dipoles more than r²SCAN's do, so it probably exaggerates differences between layers. The slab's free faces can set its gap. The melt's height is fixed by an assumed volume for each oxide, which the added thickness mostly repeats.", "note": "This is one small glass. Its step scatters from glass to glass by 0.6 to 1.2 V, depending on the layer, so only the mean of many is a prediction. A state's shares are as the DFT code divides it among the atoms, and another division would give other shares.", "zero_of_the_shifts": "The blank only adds HfO₂ to HfO₂, which should shift nothing, yet its vacuum step lies 0.26 ± 0.05 V from that of the stack with no layer, for an unknown cause. So the zero of these shifts is unsure by about that much, and those from the blank were mostly more negative than the measured ones.", "threshold_shift_of_all_cells_V": {"mean": 0.224, "standard_error": 0.083, "cells": 125, "mean_from_the_stack_with_no_layer": 0.476}, "r2SCAN": {"vacuum_step_hafnia_less_silica_eV": -2.417, "slab_gap_eV": 3.781, "highest_filled_state_shares": {"O": 0.96, "Si": 0.03, "Hf": 0.0, "Al": 0.0, "Ge": 0.0}, "lowest_empty_state_shares": {"O": 0.42, "Si": 0.01, "Hf": 0.55, "Al": 0.0, "Ge": 0.03}, "threshold_shift_V": 1.41, "largest_force_left_eV_per_angstrom": 0.139, "dopants": {"Al": {"effective_coordination_number": 4.33, "oxygen_bond_angstrom": 1.808, "share_of_its_oxygens_on_Si": 0.32, "share_of_its_oxygens_on_Hf": 0.64}, "Ge": {"effective_coordination_number": 3.76, "oxygen_bond_angstrom": 1.763, "share_of_its_oxygens_on_Si": 0.25, "share_of_its_oxygens_on_Hf": 0.5}}, "Si_O_Si_bridges": 42, "oxygens_on_one_Si": 12, "O_O_bonds": 0}, "structure_from_the_learned_potentials": {"cell_angstrom": [10.5, 10.5, 29.0], "elements": "O Si O Si O O O O O O Si O Si O O O O Si O Si O O O Si O O Si O O O O Si Si Si O O Si O Si O O O O O O O Si Si Si O Si O Si Si O Si O O O O Si O Si Si O O O O O O Si O O Hf O O Hf Hf Hf Hf O Hf O O Hf O Hf Hf Hf Hf O Hf O O O Hf O O Hf Hf O O O O O O O O O O O Hf Hf O O O O O Hf O Hf Hf O Hf Hf O O O Hf O O O O O O O Hf O O O O O O O O O O O Al O O O Al O Ge Al Al O Al O O O Al Ge O", "tags": "011100111010010010100100011001100000111000110001110100000111101111111011211212222112122221111221122112222122121211212221211211122221121111121211111111111111111111111", "positions_angstrom": [[3.092, 1.121, 7.818], [10.121, 8.438, 11.821], [4.677, 5.523, 10.595], [6.105, 9.149, 11.2], [2.183, 6.984, 6.026], [3.866, 6.94, 8.067], [1.729, 2.296, 9.724], [10.449, 7.268, 10.702], [3.375, 1.253, 11.467], [9.058, 6.115, 8.736], [3.287, 10.207, 10.943], [5.565, 9.463, 7.659], [1.804, 0.98, 8.783], [10.336, 4.506, 9.852], [3.583, 2.873, 6.004], [0.832, 9.074, 6.665], [9.395, 2.035, 10.396], [8.568, 6.41, 7.225], [2.186, 10.203, 9.728], [7.041, 9.083, 8.221], [3.903, 4.361, 8.301], [0.599, 8.242, 13.118], [1.005, 6.893, 8.338], [4.42, 4.039, 6.786], [9.868, 6.897, 6.336], [5.814, 7.921, 12.31], [7.176, 1.219, 12.855], [9.535, 0.22, 5.657], [8.294, 2.97, 8.286], [0.85, 1.792, 12.119], [4.73, 9.635, 10.492], [8.001, 0.454, 6.19], [0.483, 0.132, 6.392], [3.167, 1.306, 6.212], [6.786, 10.088, 5.452], [8.024, 4.979, 6.603], [3.155, 5.301, 11.392], [5.998, 5.229, 12.691], [7.202, 4.163, 12.234], [7.524, 7.674, 7.467], [7.779, 2.079, 6.011], [0.487, 0.898, 7.838], [7.022, 8.848, 9.854], [8.332, 4.43, 13.322], [7.997, 10.326, 7.719], [5.934, 3.531, 6.993], [3.774, 6.914, 6.423], [8.98, 3.492, 9.766], [2.163, 2.331, 11.298], [2.864, 9.251, 12.13], [7.532, 3.424, 6.935], [3.13, 10.412, 17.737], [3.947, 5.738, 9.174], [5.308, 9.598, 6.062], [4.627, 8.132, 5.711], [0.841, 7.464, 6.814], [4.285, 0.281, 5.645], [8.799, 1.213, 12.79], [8.67, 8.195, 12.49], [10.164, 10.012, 11.27], [9.94, 1.108, 11.628], [4.343, 5.45, 5.958], [0.013, 6.165, 9.481], [5.87, 6.683, 13.413], [7.806, 4.182, 10.708], [2.947, 6.294, 12.596], [2.737, 3.772, 11.77], [2.435, 5.733, 9.981], [6.662, 10.429, 12.029], [1.712, 0.873, 5.58], [0.406, 6.959, 15.942], [6.554, 2.654, 12.399], [3.826, 3.11, 21.542], [6.847, 8.269, 18.017], [2.792, 3.057, 18.035], [9.027, 8.356, 23.496], [2.516, 8.044, 13.571], [10.323, 3.105, 23.124], [2.412, 8.358, 22.023], [5.075, 3.106, 23.126], [6.547, 10.106, 21.734], [5.543, 2.736, 15.778], [5.615, 6.605, 17.761], [9.076, 6.605, 21.538], [9.488, 9.988, 19.429], [9.026, 1.358, 23.496], [10.323, 6.605, 23.124], [10.325, 10.105, 23.125], [7.66, 1.356, 22.02], [1.56, 4.733, 18.187], [2.886, 8.305, 19.87], [4.219, 3.099, 19.443], [4.109, 4.227, 15.534], [9.075, 10.104, 21.539], [3.778, 8.359, 23.5], [6.799, 4.981, 18.055], [8.356, 9.697, 17.705], [3.777, 4.862, 23.5], [2.411, 4.859, 22.024], [4.116, 6.653, 19.307], [0.293, 8.541, 16.024], [0.968, 4.856, 23.546], [3.777, 1.359, 23.499], [9.027, 4.857, 23.497], [1.298, 6.608, 21.735], [10.473, 8.289, 19.553], [9.077, 3.106, 21.538], [6.22, 8.355, 23.544], [0.347, 2.929, 17.719], [6.549, 3.105, 21.735], [0.054, 4.828, 19.563], [5.075, 10.105, 23.125], [1.586, 1.282, 18.306], [7.923, 8.328, 19.855], [6.219, 1.355, 23.547], [5.228, 4.904, 19.593], [1.298, 3.106, 21.737], [1.298, 10.108, 21.736], [7.662, 4.856, 22.021], [7.961, 1.397, 19.8], [2.41, 1.357, 22.025], [9.446, 6.647, 19.414], [0.094, 1.363, 19.793], [7.66, 8.356, 22.021], [4.024, 10.028, 19.504], [2.69, 4.997, 19.836], [8.296, 3.067, 17.895], [3.826, 10.107, 21.541], [5.074, 6.605, 23.124], [6.547, 6.605, 21.734], [3.827, 6.609, 21.54], [7.966, 4.8, 19.82], [5.292, 1.258, 19.392], [0.969, 8.356, 23.548], [9.668, 4.101, 15.608], [2.765, 1.301, 19.946], [9.473, 3.057, 19.56], [3.148, 6.006, 17.469], [1.883, 6.484, 15.212], [0.969, 1.355, 23.548], [5.752, 9.439, 16.533], [6.219, 4.855, 23.546], [5.658, 3.191, 17.877], [4.255, 1.336, 15.764], [4.564, 6.825, 14.519], [8.142, 6.637, 17.85], [9.487, 1.116, 15.86], [9.564, 6.581, 15.025], [4.032, 10.138, 16.157], [7.19, 6.804, 14.38], [3.173, 9.149, 15.067], [6.644, 1.119, 14.405], [8.587, 7.907, 14.19], [0.363, 6.212, 17.404], [3.574, 5.854, 15.683], [8.352, 5.116, 14.917], [9.716, 9.889, 16.398], [6.829, 1.326, 16.813], [6.784, 1.775, 18.484], [7.0, 4.485, 16.009], [5.331, 8.526, 19.308], [8.34, 9.346, 15.202], [7.04, 10.462, 15.728], [9.446, 2.697, 16.498], [0.262, 10.417, 17.798]]}, "structure_after_r2SCAN": {"cell_angstrom": [10.5, 10.5, 29.0], "elements": "O Si O Si O O O O O O Si O Si O O O O Si O Si O O O Si O O Si O O O O Si Si Si O O Si O Si O O O O O O O Si Si Si O Si O Si Si O Si O O O O Si O Si Si O O O O O O Si O O Hf O O Hf Hf Hf Hf O Hf O O Hf O Hf Hf Hf Hf O Hf O O O Hf O O Hf Hf O O O O O O O O O O O Hf Hf O O O O O Hf O Hf Hf O Hf Hf O O O Hf O O O O O O O Hf O O O O O O O O O O O Al O O O Al O Ge Al Al O Al O O O Al Ge O", "tags": "011100111010010010100100011001100000111000110001110100000111101111111011211212222112122221111221122112222122121211212221211211122221121111121211111111111111111111111", "positions_angstrom": [[3.092, 1.121, 7.818], [10.159, 8.429, 11.646], [4.727, 5.553, 10.582], [6.153, 9.108, 11.172], [2.183, 6.984, 6.026], [3.866, 6.94, 8.067], [1.817, 2.304, 9.725], [10.544, 7.198, 10.658], [3.463, 1.21, 11.458], [9.058, 6.115, 8.736], [3.254, 10.151, 10.976], [5.565, 9.463, 7.659], [1.804, 0.98, 8.783], [10.38, 4.464, 9.768], [3.583, 2.873, 6.004], [0.832, 9.074, 6.665], [9.583, 1.956, 10.263], [8.568, 6.41, 7.225], [2.205, 10.202, 9.719], [7.041, 9.083, 8.221], [3.903, 4.361, 8.301], [0.441, 8.104, 13.102], [1.005, 6.893, 8.338], [4.42, 4.039, 6.786], [9.868, 6.897, 6.336], [6.036, 7.942, 12.342], [7.357, 1.099, 12.718], [9.535, 0.22, 5.657], [8.294, 2.97, 8.286], [0.971, 1.777, 12.095], [4.661, 9.442, 10.628], [8.001, 0.454, 6.19], [0.483, 0.132, 6.392], [3.167, 1.306, 6.212], [6.786, 10.088, 5.452], [8.024, 4.979, 6.603], [3.236, 5.329, 11.394], [6.371, 5.246, 12.567], [7.477, 4.099, 12.23], [7.524, 7.674, 7.467], [7.779, 2.079, 6.011], [0.487, 0.898, 7.838], [7.012, 8.791, 9.817], [8.783, 4.379, 13.092], [7.997, 10.326, 7.719], [5.934, 3.531, 6.993], [3.774, 6.914, 6.423], [9.075, 3.405, 9.695], [2.288, 2.334, 11.285], [2.615, 9.289, 12.162], [7.532, 3.424, 6.935], [3.817, 9.975, 17.524], [3.947, 5.738, 9.174], [5.308, 9.598, 6.062], [4.627, 8.132, 5.711], [0.841, 7.464, 6.814], [4.285, 0.281, 5.645], [8.961, 1.136, 12.645], [8.692, 8.226, 12.262], [10.347, 9.984, 11.14], [10.119, 1.069, 11.511], [4.343, 5.45, 5.958], [0.033, 6.119, 9.431], [6.34, 6.67, 13.355], [7.872, 3.944, 10.672], [3.07, 6.379, 12.572], [2.852, 3.781, 11.783], [2.459, 5.721, 10.005], [6.713, 10.544, 11.711], [1.712, 0.873, 5.58], [0.966, 6.576, 15.782], [6.781, 2.651, 12.748], [4.684, 2.73, 21.267], [7.608, 7.911, 17.767], [3.534, 2.71, 17.814], [9.884, 7.976, 23.222], [2.498, 8.021, 13.599], [11.181, 2.725, 22.85], [3.27, 7.977, 21.749], [5.933, 2.725, 22.852], [7.405, 9.725, 21.46], [6.156, 2.412, 15.479], [6.354, 6.261, 17.535], [9.933, 6.224, 21.264], [10.302, 9.602, 19.152], [9.884, 0.978, 23.222], [11.181, 6.224, 22.85], [11.182, 9.724, 22.851], [8.518, 0.975, 21.746], [2.332, 4.387, 17.962], [3.699, 7.928, 19.621], [5.008, 2.71, 19.161], [4.723, 3.918, 15.283], [9.933, 9.724, 21.265], [4.635, 7.978, 23.225], [7.534, 4.626, 17.81], [9.112, 9.351, 17.48], [4.635, 4.482, 23.226], [3.269, 4.478, 21.75], [4.897, 6.292, 19.054], [1.035, 8.191, 15.673], [1.825, 4.476, 23.272], [4.635, 0.978, 23.224], [9.885, 4.477, 23.223], [2.156, 6.227, 21.461], [11.279, 7.911, 19.284], [9.935, 2.726, 21.264], [7.078, 7.974, 23.27], [1.107, 2.608, 17.411], [7.406, 2.725, 21.461], [0.864, 4.447, 19.348], [5.932, 9.724, 22.851], [2.354, 0.922, 18.021], [8.739, 7.952, 19.59], [7.077, 0.975, 23.273], [6.016, 4.523, 19.332], [2.156, 2.726, 21.463], [2.156, 9.727, 21.462], [8.519, 4.475, 21.746], [8.756, 1.056, 19.512], [3.268, 0.977, 21.75], [10.234, 6.271, 19.129], [0.908, 1.011, 19.504], [8.518, 7.976, 21.747], [4.826, 9.66, 19.227], [3.497, 4.625, 19.583], [9.062, 2.715, 17.597], [4.684, 9.727, 21.266], [5.932, 6.225, 22.85], [7.405, 6.225, 21.46], [4.684, 6.228, 21.266], [8.78, 4.418, 19.551], [6.102, 0.862, 19.066], [1.827, 7.976, 23.274], [10.327, 3.757, 15.258], [3.575, 0.926, 19.667], [10.256, 2.697, 19.261], [3.828, 5.705, 17.243], [2.402, 6.081, 15.068], [1.827, 0.975, 23.274], [6.371, 9.121, 16.333], [7.077, 4.474, 23.272], [6.409, 2.825, 17.604], [4.835, 1.072, 15.723], [5.105, 6.621, 14.48], [8.869, 6.274, 17.608], [10.381, 0.804, 15.547], [10.082, 6.29, 14.92], [4.666, 9.83, 15.933], [7.712, 6.755, 14.227], [3.696, 8.978, 14.811], [6.931, 0.658, 14.215], [9.209, 7.712, 13.899], [0.985, 5.877, 17.257], [4.149, 5.54, 15.442], [8.981, 4.824, 14.742], [10.415, 9.59, 16.12], [7.62, 1.014, 16.476], [7.59, 1.424, 18.158], [7.652, 4.188, 15.78], [6.148, 8.169, 19.098], [9.002, 9.103, 15.01], [7.615, 10.098, 15.466], [10.213, 2.366, 16.191], [1.017, 10.044, 17.505]]}, "run_times": ["melt and quench of 2 cells with the learned potential PET-MAD, 64 runs (165 atoms): 2,256 to 6,742 s each on 4 vCPUs (AMD EPYC, Intel Xeon).", "r²SCAN relaxation, 128 runs (165 atoms): 96 to 715 s each on 16 vCPUs (AMD EPYC, Intel Xeon).", "HSE06 single point, 4 runs (165 atoms): 383 to 537 s each on 16 vCPUs (AMD EPYC)."]}